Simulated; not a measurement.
{"formula": "CsPb2Br5", "space_group": "I4/mcm", "property": "spin–orbit splittings at the band edges", "method": {"name": "r²SCAN with spin–orbit coupling", "program": "dft", "known_error": "In our tests on 11 semiconductors with no atom heavier than tellurium, r²SCAN's split-off energies were typically 5% under the measured ones (in Carrier and Wei, arXiv:cond-mat/0403409), while its gaps are usually too narrow, and its spin splittings have had only one test against measurement (Sakano et al., arXiv:1205.3005)."}, "notes": ["The bands, and so the gap, were made self-consistent with spin–orbit coupling, with no atom moved.", "The crystal has an inversion, which with time reversal keeps every level twofold, so no band's spins are split.", "Coordinates of k are in the reciprocal axes of the conventional cell.", "The remaining notes are on the crystal's structure and ground state.", "Without spin–orbit coupling, the gap in r²SCAN+rVV10 of a halide of Tl or Pb is typically about 10% too narrow.", "With spin–orbit coupling a gap in r²SCAN+rVV10 is usually too narrow, so it needn't be nearer the real one than the gap without."], "structure": {"cell": {"a": 8.452, "c": 14.983}, "sites": [["Cs", "4a", 0, 0, 0.25], ["Pb", "8h", 0.1653, 0.6653, 0], ["Br", "4c", 0, 0, 0], ["Br", "16l", 0.1527, 0.6527, 0.3691]], "relaxed_in": "r²SCAN+rVV10", "starting_structure": "a calculated one from the Materials Project"}, "values": {"r²SCAN_gap_without_the_coupling_eV": 3.43, "r²SCAN_gap_with_the_coupling_eV": 2.82, "valence_top_at": "near k = (0.53, 0, 0.03)", "conduction_bottom_at": "near k = (0, 0, 0.96)", "valence_spin_splitting_meV": 0, "valence_spin_splitting_coefficient_α_eV_Å": 0, "conduction_spin_splitting_meV": 0, "conduction_spin_splitting_coefficient_α_eV_Å": 0}, "measured": ["Measured: optical gap 3.4 eV (tetragonal layered, single crystal, UV-vis absorption).", "Measured: optical gap 3.26 eV (tetragonal, powder, UV-visible absorption spectroscopy)."], "ground_state": {"method": "r²SCAN+rVV10", "program": "dft", "energy_above_hull_meV_per_atom": 0, "magnetic_order": "none"}, "notes_on_the_results": {"notes": ["Without the coupling, neither edge is a threefold level that lies clear of the other bands, so no split-off energy is given."]}, "run_times": {"this_property": ["r²SCAN single point, 2 runs (16 atoms): 6 s (16 k-points) and 13 s (75 k-points) on 4 vCPUs (AMD EPYC).", "r²SCAN single point with band energies, 4 runs (16 atoms, 16 k-points): from 6 s (bands at 38 k-points) to 30 s (bands at 35 k-points) on 16 vCPUs, summing to 61 s.", "r²SCAN+SOC single point with band energies (16 atoms, 16 k-points, with a search for the band edges over many further k-points): 34 s on 16 vCPUs (AMD EPYC).", "Together these used 27 vCPU-minutes."]}}